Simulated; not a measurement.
{"formula": "NaYSe2", "space_group": "R-3m", "property": "band gap under pressure", "method": {"name": "r²SCAN+rVV10, from cells of slightly less and more volume with the shape and atoms relaxed, at 0 K", "program": "dft", "known_error": "In our tests of r²SCAN on nine mostly stiff crystals without moments, the gap's dE/d ln V was on average 1.0 eV from the measured one and its dE/dP 7 meV per GPa, though a soft crystal's error per GPa can be many times that."}, "notes": ["The remaining notes are on the crystal's structure and ground state.", "The gap in r²SCAN+rVV10 is typically 20 to 30% too narrow, by our tests."], "structure": {"cell": {"a": 4.114, "c": 20.597}, "sites": [["Na", "3a", 0, 0, 0], ["Y", "3b", 0, 0, 0.5], ["Se", "6c", 0, 0, 0.2444]], "relaxed_in": "r²SCAN+rVV10", "starting_structure": "a calculated one from the Materials Project"}, "values": {"gap_slope_with_pressure_meV_per_GPa": -50.0, "gap_slope_with_log_volume_eV": 2.16, "least_direct_gap_slope_with_log_volume_eV": 1.15, "hydrostatic_bulk_modulus_GPa": 43.1}, "ground_state": {"method": "r²SCAN+rVV10", "program": "dft", "energy_above_hull_meV_per_atom": 0, "band_gap_eV": 2.22, "magnetic_order": "none"}, "notes_on_the_results": {"notes": ["With 2% less and more volume (steps of 0.02 in ln V), and the shape and atoms relaxed, the pressure changes by +0.90 and −0.82 GPa, which is a bulk modulus of 43.1 GPa. Each 1% of volume changes a by 0.26% and c by 0.49%.", "The r²SCAN+rVV10 gap changes by −44 meV when squeezed and by +42 meV when stretched, so dE/d ln V is 2.16 eV and dE/dP is −50.0 meV per GPa.", "The least direct gap changes by −23 meV when squeezed and by +23 meV when stretched, so its dE/d ln V is 1.15 eV and its dE/dP is −26.7 meV per GPa."]}, "run_times": {"this_property": ["r²SCAN+rVV10 relaxation in a fixed cell, 5 runs (4 atoms, 400 k-points): from 8 s (1 step) to 12 s (2 steps) on 4 vCPUs (AMD EPYC), summing to 51 s.", "r²SCAN+rVV10 single point with band energies, 3 runs (4 atoms, 108 k-points, bands at 39 k-points): 5 to 6 s each on 4 vCPUs (AMD EPYC), summing to 17 s.", "Together these used 4.5 vCPU-minutes."]}}